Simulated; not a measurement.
{"material": "amorphous SiO₂/largely crystalline HfO₂ with an oxide layer of 75% Zr and 25% Nd", "family": "dipole layers between amorphous silica and largely crystalline hafnia", "design": {"dopant": "Zr", "codopant": "Nd", "share": 25}, "added_cations_1e14_per_cm2": {"Nd": 1.81, "Zr": 5.44}, "method": "Learned potentials made this structure. NEP89 quenched the two films, and PET-MAD relaxed them, and then, with every mass set to 25 u, melted the middle of the stack at 5000 K, held it at 3200 K for 4.5 ps, cooled it to 1400 K in 9 ps and then to 100 K, and relaxed it. r²SCAN in our DFT code at 500 eV (PAW, Γ point, dipole correction) then relaxed it for up to 12 steps, towards 0.12 eV/Å. Atoms tagged 0 stayed where the potentials put them, and those tagged 2 moved as one body. The undoped stacks' and crystalline oxides' values were calculated beforehand in our DFT code, with the same PAW files. A threshold shift is the vacuum step of a blank, which is the same stack with a layer of HfO₂, less this stack's. The learned potential is poor for open 4f shells, so it melted La in place of Nd, and only the DFT relaxation tells the two apart. There Nd is trivalent, with its 4f electrons held in the core, so their levels are left out of the gap.", "check_against_measurements": "This method missed its check: for six elements, differences between mean shifts were 0.32 V off, where 0.25 was allowed and predicting no change gives 0.44. That supports a large change's direction, and not its size. The other quantities are unchecked. No measured shift was compared for Nd. No measured shift was compared for Zr.", "limits": "There is no silicon channel, gate metal or fixed charge, and the layer was put at the interface by hand. The potentials have no explicit long-range electrostatics. PET-MAD's energies favour large dipoles more than r²SCAN's do, so it probably exaggerates differences between layers. The slab's free faces can set its gap. The melt's height is fixed by an assumed volume for each oxide, which the added thickness mostly repeats.", "note": "This is one small glass. Its step scatters from glass to glass by 0.6 to 1.2 V, depending on the layer, so only the mean of many is a prediction. A state's shares are as our DFT code divides it among the atoms, and another division would give other shares.", "caution": "Some of these results are doubtful; see the notes after them.", "zero_of_the_shifts": "The blank only adds HfO₂ to HfO₂, which should shift nothing, yet its vacuum step lies 0.26 ± 0.05 V from that of the stack with no layer, for an unknown cause. So the zero of these shifts is unsure by about that much, and those from the blank were mostly more negative than the measured ones. This layer's mean shift is negative from the blank and positive from the stack with no layer, so the calculation doesn't show which way it moves a threshold.", "threshold_shift_of_all_cells_V": {"mean": -0.208, "standard_error": 0.073, "cells": 128, "mean_from_the_stack_with_no_layer": 0.056}, "r2SCAN": {"vacuum_step_hafnia_less_silica_eV": 0.109, "slab_gap_eV": 4.102, "highest_filled_state_shares": {"O": 0.95, "Si": 0.0, "Hf": 0.05, "Zr": 0.0, "Nd": 0.0}, "lowest_empty_state_shares": {"O": 0.35, "Si": 0.0, "Hf": 0.2, "Zr": 0.45, "Nd": 0.0}, "threshold_shift_V": -0.563, "largest_force_left_eV_per_angstrom": 0.057, "dopants": {"Nd": {"effective_coordination_number": 5.04, "oxygen_bond_angstrom": 2.347, "share_of_its_oxygens_on_Si": 0.18, "share_of_its_oxygens_on_Hf": 0.82}, "Zr": {"effective_coordination_number": 5.53, "oxygen_bond_angstrom": 2.093, "share_of_its_oxygens_on_Si": 0.2, "share_of_its_oxygens_on_Hf": 0.8}}, "Si_O_Si_bridges": 43, "oxygens_on_one_Si": 10, "O_O_bonds": 0}, "structure_from_the_learned_potentials": {"cell_angstrom": [10.5, 10.5, 30.0], "elements": "O O Si Si Si O O O Si O O Si O O Si O Si O Si Si O O O O O Si O Si O O O O Si O Si Si O O Si O O O O Si O O O O O O Si O O Si O O O O O O Si O Si O Si Si O O O Si Si O O O O O O O Hf O O Hf O Hf O Hf Hf O Hf O Hf Hf O O Hf O O O Hf O O O O O O Hf O O Hf O O Hf O O Hf O Hf O Hf O Hf Hf Hf O Hf O Hf O O O Hf O O O O O O O O O Hf O O Hf O Zr Zr Zr Zr O O Nd O O O Zr O O Zr Nd O O O O O O O", "tags": "11100011100110011011101000011110000000100010011110101111001111101011100022111121112122111221121122212221122111211111211112212211121212112211111211111111111111111111111", "positions_angstrom": [[3.321, 10.343, 10.342], [9.425, 0.614, 11.039], [0.626, 6.397, 11.517], [5.177, 0.056, 7.178], [10.236, 8.836, 7.564], [8.065, 0.122, 8.878], [5.406, 3.884, 10.988], [2.687, 8.965, 13.943], [0.215, 1.105, 11.868], [1.141, 4.42, 7.958], [4.697, 5.555, 5.998], [4.692, 2.469, 11.571], [10.191, 2.014, 13.078], [2.021, 5.082, 5.593], [1.091, 3.98, 6.392], [0.887, 5.292, 12.69], [4.21, 8.333, 13.876], [6.965, 6.523, 7.141], [9.035, 9.986, 9.993], [4.803, 4.856, 9.783], [1.178, 6.135, 9.998], [5.476, 10.496, 8.741], [7.919, 6.83, 9.467], [4.266, 1.364, 6.779], [8.49, 2.088, 7.149], [3.159, 6.142, 6.124], [2.283, 10.496, 5.808], [4.964, 10.359, 10.271], [3.499, 2.355, 10.47], [1.136, 1.68, 10.666], [4.978, 6.402, 10.221], [9.384, 10.019, 6.768], [2.674, 8.983, 6.322], [4.204, 9.258, 6.899], [2.622, 1.268, 6.792], [8.585, 3.684, 6.805], [8.774, 4.814, 7.985], [2.877, 6.382, 7.711], [2.492, 1.209, 9.941], [6.706, 0.15, 6.572], [2.934, 7.616, 5.44], [1.292, 8.655, 7.153], [1.158, 10.418, 12.442], [8.154, 0.487, 7.299], [1.854, 2.555, 6.213], [8.387, 8.883, 10.993], [3.223, 4.662, 9.567], [5.509, 8.929, 10.776], [4.396, 2.638, 13.153], [9.471, 7.399, 7.372], [6.413, 0.04, 14.292], [7.084, 4.106, 6.214], [6.907, 6.936, 11.845], [0.445, 5.457, 14.29], [9.48, 6.45, 11.481], [5.349, 9.487, 13.608], [10.009, 3.853, 5.959], [5.543, 4.683, 8.361], [2.655, 1.758, 16.234], [1.173, 7.826, 12.037], [8.232, 7.301, 10.946], [4.368, 7.346, 12.582], [1.216, 8.988, 13.169], [2.164, 1.002, 8.351], [5.394, 7.445, 11.348], [2.068, 5.464, 8.774], [0.372, 4.083, 15.131], [5.524, 1.077, 11.221], [7.856, 1.434, 16.711], [8.352, 6.4, 8.004], [6.032, 5.204, 6.888], [10.206, 9.215, 9.145], [9.397, 3.345, 22.916], [1.892, 10.206, 22.297], [2.201, 1.691, 20.686], [0.053, 1.607, 16.149], [5.509, 0.816, 15.422], [5.81, 9.24, 20.077], [3.334, 8.606, 22.746], [2.827, 8.4, 17.252], [7.775, 7.016, 19.477], [6.943, 3.3, 16.859], [9.976, 8.689, 24.56], [5.926, 3.703, 21.689], [1.922, 1.611, 24.222], [3.103, 1.569, 22.559], [6.6, 10.278, 17.066], [5.063, 5.718, 21.698], [1.26, 3.206, 16.747], [4.151, 3.388, 22.712], [8.709, 1.426, 22.711], [1.318, 10.192, 20.299], [7.773, 0.722, 20.689], [6.833, 4.762, 23.456], [6.006, 0.085, 21.658], [0.04, 0.161, 18.738], [9.788, 7.039, 22.675], [7.235, 7.752, 24.487], [5.959, 6.626, 23.535], [5.083, 0.356, 18.219], [9.902, 10.181, 22.42], [1.527, 3.561, 22.422], [2.003, 8.657, 24.376], [6.775, 2.144, 22.526], [10.199, 8.582, 16.731], [0.648, 6.932, 24.135], [1.746, 6.821, 22.437], [4.987, 3.672, 19.799], [6.126, 7.317, 20.559], [2.461, 5.08, 20.657], [1.915, 5.036, 24.445], [3.808, 5.121, 19.058], [0.184, 8.438, 20.061], [8.017, 7.595, 16.942], [8.634, 4.97, 19.162], [2.86, 4.293, 15.891], [8.742, 5.249, 22.677], [9.458, 6.165, 14.322], [0.974, 3.322, 20.289], [5.78, 4.209, 15.241], [9.221, 8.292, 18.482], [3.046, 5.182, 22.736], [0.534, 3.394, 24.116], [2.856, 8.699, 20.591], [8.405, 8.549, 23.082], [9.918, 1.429, 24.404], [4.018, 1.896, 19.01], [7.316, 5.178, 17.513], [10.016, 1.973, 20.741], [7.402, 10.342, 23.08], [8.926, 7.969, 15.199], [9.938, 5.22, 24.457], [7.868, 3.048, 18.728], [5.419, 8.397, 22.298], [7.47, 6.981, 22.097], [2.681, 0.102, 18.791], [3.964, 6.772, 23.797], [4.33, 0.03, 22.983], [5.04, 2.768, 17.295], [2.518, 3.304, 18.62], [8.844, 1.296, 19.15], [4.522, 6.985, 19.432], [10.464, 3.558, 18.459], [0.71, 10.279, 24.01], [7.442, 9.557, 15.195], [4.187, 2.841, 15.325], [2.836, 6.531, 16.394], [4.093, 9.017, 18.772], [0.989, 6.565, 20.073], [4.542, 5.722, 17.253], [4.385, 7.373, 15.172], [7.264, 4.958, 13.62], [7.644, 4.611, 20.917], [2.092, 6.059, 18.316], [8.217, 3.54, 15.151], [6.193, 6.721, 16.518], [10.057, 6.381, 18.614], [8.018, 9.958, 18.438], [9.088, 1.855, 14.778], [1.4, 10.191, 16.606], [10.463, 8.986, 14.19], [7.064, 6.854, 14.708], [1.433, 6.527, 14.992], [10.227, 5.045, 20.783], [4.724, 1.418, 20.851], [5.599, 8.5, 17.33], [7.473, 1.054, 13.639]]}, "structure_after_r2SCAN": {"cell_angstrom": [10.5, 10.5, 30.0], "elements": "O O Si Si Si O O O Si O O Si O O Si O Si O Si Si O O O O O Si O Si O O O O Si O Si Si O O Si O O O O Si O O O O O O Si O O Si O O O O O O Si O Si O Si Si O O O Si Si O O O O O O O Hf O O Hf O Hf O Hf Hf O Hf O Hf Hf O O Hf O O O Hf O O O O O O Hf O O Hf O O Hf O O Hf O Hf O Hf O Hf Hf Hf O Hf O Hf O O O Hf O O O O O O O O O Hf O O Hf O Zr Zr Zr Zr O O Nd O O O Zr O O Zr Nd O O O O O O O", "tags": "11100011100110011011101000011110000000100010011110101111001111101011100022111121112122111221121122212221122111211111211112212211121212112211111211111111111111111111111", "positions_angstrom": [[3.39, 10.357, 10.367], [9.569, 0.703, 10.908], [0.681, 6.392, 11.474], [5.177, 0.056, 7.178], [10.236, 8.836, 7.564], [8.065, 0.122, 8.878], [5.483, 3.918, 10.963], [2.796, 9.005, 13.873], [0.36, 1.124, 11.783], [1.141, 4.42, 7.958], [4.697, 5.555, 5.998], [4.806, 2.465, 11.474], [10.358, 2.009, 13.003], [2.021, 5.082, 5.593], [1.091, 3.98, 6.392], [0.96, 5.219, 12.565], [4.311, 8.342, 13.79], [6.965, 6.523, 7.141], [9.068, 10.022, 9.987], [4.816, 4.875, 9.782], [1.143, 6.161, 9.927], [5.476, 10.496, 8.741], [7.972, 6.872, 9.466], [4.266, 1.364, 6.779], [8.49, 2.088, 7.149], [3.159, 6.142, 6.124], [2.283, 10.496, 5.808], [5.031, 10.356, 10.278], [3.716, 2.346, 10.256], [1.324, 1.8, 10.678], [5.039, 6.424, 10.158], [9.384, 10.019, 6.768], [2.674, 8.983, 6.322], [4.204, 9.258, 6.899], [2.622, 1.268, 6.792], [8.585, 3.684, 6.805], [8.774, 4.814, 7.985], [2.877, 6.382, 7.711], [2.607, 1.229, 9.906], [6.706, 0.15, 6.572], [2.934, 7.616, 5.44], [1.292, 8.655, 7.153], [1.264, 10.372, 12.257], [8.154, 0.487, 7.299], [1.854, 2.555, 6.213], [8.44, 8.939, 11.022], [3.222, 4.706, 9.613], [5.608, 8.926, 10.732], [4.433, 2.582, 13.03], [9.471, 7.399, 7.372], [6.59, -0.008, 14.152], [7.084, 4.106, 6.214], [6.96, 6.929, 11.814], [0.605, 5.391, 14.188], [9.535, 6.513, 11.491], [5.469, 9.466, 13.508], [10.009, 3.853, 5.959], [5.543, 4.683, 8.361], [2.865, 1.658, 16.091], [1.319, 7.778, 11.984], [8.286, 7.351, 10.946], [4.386, 7.365, 12.484], [1.344, 8.986, 13.064], [2.164, 1.002, 8.351], [5.458, 7.445, 11.301], [2.068, 5.464, 8.774], [0.544, 4.037, 15.041], [5.65, 1.072, 11.184], [8.079, 1.366, 16.556], [8.352, 6.4, 8.004], [6.032, 5.204, 6.888], [10.206, 9.215, 9.145], [9.7, 3.273, 22.727], [2.194, 10.134, 22.108], [2.494, 1.624, 20.502], [0.265, 1.512, 15.979], [5.751, 0.79, 15.303], [6.094, 9.143, 19.874], [3.636, 8.534, 22.556], [3.034, 8.337, 17.111], [8.03, 6.905, 19.297], [7.147, 3.23, 16.683], [10.278, 8.618, 24.371], [6.225, 3.628, 21.515], [2.224, 1.539, 24.033], [3.405, 1.497, 22.37], [6.879, 10.179, 16.936], [5.359, 5.655, 21.53], [1.461, 3.104, 16.591], [4.453, 3.316, 22.522], [9.011, 1.355, 22.522], [1.611, 10.112, 20.132], [8.072, 0.629, 20.492], [7.135, 4.69, 23.267], [6.312, 0.008, 21.462], [0.404, 0.228, 18.568], [10.09, 6.968, 22.485], [7.537, 7.68, 24.298], [6.262, 6.554, 23.346], [5.376, 0.302, 18.058], [10.205, 10.109, 22.231], [1.829, 3.49, 22.233], [2.305, 8.585, 24.186], [7.076, 2.062, 22.32], [10.416, 8.524, 16.577], [0.951, 6.86, 23.946], [2.048, 6.749, 22.248], [5.246, 3.611, 19.636], [6.382, 7.225, 20.385], [2.747, 5.02, 20.47], [2.217, 4.965, 24.256], [4.052, 5.014, 18.845], [0.468, 8.389, 19.815], [8.198, 7.545, 16.792], [8.883, 4.873, 18.973], [3.033, 4.206, 15.73], [9.044, 5.177, 22.487], [9.62, 6.096, 14.241], [1.245, 3.242, 20.126], [5.983, 4.14, 15.039], [9.44, 8.143, 18.31], [3.348, 5.11, 22.547], [0.836, 3.322, 23.927], [3.143, 8.597, 20.41], [8.707, 8.477, 22.893], [10.22, 1.357, 24.214], [4.279, 1.815, 18.844], [7.524, 5.107, 17.328], [10.283, 1.911, 20.594], [7.704, 10.27, 22.89], [9.118, 7.932, 15.066], [10.241, 5.148, 24.268], [8.101, 2.97, 18.533], [5.721, 8.325, 22.109], [7.77, 6.915, 21.899], [2.974, 0.017, 18.626], [4.266, 6.701, 23.608], [4.632, -0.042, 22.794], [5.238, 2.751, 17.14], [2.757, 3.225, 18.445], [9.14, 1.254, 18.966], [4.824, 6.874, 19.205], [10.68, 3.444, 18.31], [1.012, 10.207, 23.82], [7.64, 9.5, 15.029], [4.356, 2.775, 15.181], [3.011, 6.475, 16.241], [4.363, 8.934, 18.587], [1.26, 6.495, 19.912], [4.722, 5.626, 17.024], [4.536, 7.357, 15.044], [7.498, 4.932, 13.522], [7.938, 4.52, 20.731], [2.323, 5.99, 18.156], [8.42, 3.444, 14.986], [6.376, 6.641, 16.356], [10.317, 6.275, 18.432], [8.358, 9.902, 18.252], [9.249, 1.73, 14.667], [1.612, 10.146, 16.581], [10.568, 8.998, 14.041], [7.234, 6.825, 14.565], [1.618, 6.475, 14.821], [10.511, 4.97, 20.61], [5.012, 1.332, 20.668], [5.817, 8.44, 17.132], [7.658, 0.962, 13.456]]}, "notes_on_the_results": {"known_limit": "Where our DFT code holds a lanthanide's 4f shell in the core, it uses pslibrary's PAW files with an added f projector. That projector was set by agreement with VASP, so a repeat in VASP isn't wholly independent. "}, "run_times": ["melt and quench of 2 cells with the learned potential PET-MAD, 64 runs (167 atoms): 2,151 to 5,577 s each on 4 vCPUs (AMD EPYC, Intel Xeon).", "r²SCAN relaxation in our DFT code, 128 runs (167 atoms): 138 to 775 s each on 16 vCPUs (AMD EPYC, Intel Xeon).", "HSE06 single point in our DFT code, 4 runs (167 atoms): 468 to 963 s each on 16 vCPUs (AMD EPYC, Intel Xeon)."]}